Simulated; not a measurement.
{"formula": "LiBiO2", "space_group": "Ibam", "property": "refractive index and optical absorption", "method": {"name": "r²SCAN+rVV10 by independent particles, moved to HSE06's gap, without excitons, local fields, phonons or spin–orbit coupling", "program": "dft", "known_error": "In our tests on 54 crystals with direct gaps over 1.2 eV, it missed the refractive index measured below the gap by 3% on average, while Abbe numbers were about a quarter too high, and absorption near the edge was often only half the measured."}, "notes": ["Local fields would lower the index and the absorption most for light polarised perpendicular to its layers. In our tests on four layered semiconductors, that index less the one within the layers was 0.2 to 0.6 too high, so a large birefringence may be half the real one, and a small one many times too small or of the wrong sign. If p, d or f levels of Bi form a band edge, spin–orbit coupling mixes them, which can brighten a weak or forbidden transition, though not one that parity forbids, and can shrink the spread between polarisations.", "The onsets share the error of HSE06's gap. In our tests on 150 semiconductors to which it gave 1 to 4 eV, HSE06 missed the measured gap by 0.3 eV on average, and was up to about 1 eV too narrow in ionic ones.", "Coordinates of k are in the reciprocal axes of the conventional cell.", "The remaining notes are on the crystal's structure and ground state.", "Without spin–orbit coupling, a wide gap in r²SCAN+rVV10 of an oxide of Bi is typically within about 10% of the measured edge of absorption.", "With spin–orbit coupling a gap in r²SCAN+rVV10 is usually too narrow, so it needn't be nearer the real one than the gap without."], "caution": "Some of these results are doubtful; see the notes after them.", "structure": {"cell": {"a": 5.301, "b": 18.138, "c": 4.658}, "sites": [["Li", "8g", 0, 0.2488, 0.25], ["Bi", "8j", 0.2434, 0.0896, 0], ["O", "8j", 0.153, 0.9167, 0], ["O", "8j", 0.2462, 0.7021, 0]], "relaxed_in": "r²SCAN+rVV10", "starting_structure": "a calculated one from the Materials Project"}, "values": {"refractive_index_at_long_wavelengths": 2.24, "electronic_permittivity": 5.0, "refractive_index_at_589_nm": 2.36, "refractive_index_at_589_nm_by_polarisation": {"along a": 2.3, "along b": 2.24, "along c": 2.52}, "birefringence_at_long_wavelengths": 0.196, "birefringence_at_589_nm": 0.277, "abbe_number": 13, "onset_of_direct_absorption_at_1_per_μm_eV": 3.22, "onset_above_band_gap_eV": 0.1, "onset_of_direct_absorption_at_10_per_μm_eV": 3.52, "direct_absorption_at_589_nm_per_μm": 0, "efficiency_of_an_ideal_solar_cell_0.5_μm_thick_by_direct_absorption_percent": 2.7}, "ground_state": {"method": "r²SCAN+rVV10", "program": "dft", "energy_above_hull_meV_per_atom": 0, "magnetic_order": "none"}, "notes_on_the_results": {"notes": ["Every transition is moved up by 0.58 eV, which makes the least direct gap 3.17 eV, as in HSE06. The band gap in HSE06 is 3.13 eV, and without phonons nothing is absorbed between the two.", "The transition across r²SCAN+rVV10's least direct gap, at a point near k = (0.5, 0, 0.34), is weak: its Kane energy 2|p|²/m is 0.18 eV, as a mean over polarisations (0.00 along a, 0.54 along b and 0.00 along c). The first transition at that point whose mean Kane energy is 1 eV or more lies 0.13 eV higher.", "Some polarisation reaches 1 per μm at 3.17 eV, and at 3.54 eV all of them do, a spread of 0.36 eV. By axis, it is first reached at 3.54 eV along a, 3.17 eV along b and 3.22 eV along c.", "Up to 10 eV, the mean ε₂, smoothed, has peaks of 6.0 at 5.6 eV and 6.5 at 7.6 eV.", "Sunlight (AM1.5G) offers 1.3 mA/cm² above the band gap of 3.13 eV, of which a film 500 nm thick on a mirror, with no reflection at its front, absorbs 1.1. With only the radiative loss of a perfect absorber with that gap, a film's efficiency would be 2.7%.", "Spin–orbit coupling, which is left out, narrows the least direct gap by 0.16 eV, and may move the onsets by as much."]}, "run_times": {"this_property": ["HSE06 single point with band energies (16 atoms, 64 k-points, bands at 7 k-points): 35 s on 16 vCPUs (AMD EPYC).", "r²SCAN+rVV10 single point with independent-particle optics, 2 runs (16 atoms, 72 k-points): 39 s (1 k-point for the optics, 26 empty bands) and 3.2 min (49 empty bands) on 4 vCPUs.", "Together these used 25 vCPU-minutes."]}}